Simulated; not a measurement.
{"formula": "HfCrAs2", "space_group": "P-3m1", "property": "magnetic moments under pressure", "method": {"name": "r²SCAN, from cells of slightly less and more volume with the shape and atoms relaxed, at 0 K", "program": "dft", "known_error": "In our tests of r²SCAN on three strongly magnetic metals, the net moment's fall with pressure was within 12% of the measured one in two of them, but three times too small in YFe₂, and in 29 crystals whose d ln m/d ln V was 1 or more, another meta-GGA found no magnetic order in half, and typically differed by a factor of two in the rest."}, "notes": ["The values leave out spin–orbit coupling.", "The remaining notes are on the crystal's structure and ground state.", "r²SCAN can give a metal moments that are too large, or that the real one lacks, and can choose the wrong order."], "structure": {"cell": {"a": 3.708, "c": 6.211}, "sites": [["Hf", "1a", 0, 0, 0], ["Cr", "1b", 0, 0, 0.5], ["As", "2d", "1/3", "2/3", 0.2709]], "relaxed_in": "r²SCAN", "starting_structure": "a guess, made by putting other elements into another crystal's structure, and relaxing or resizing it with learned potentials"}, "values": {"log_moment_slope_with_log_volume": 0.82, "hydrostatic_bulk_modulus_GPa": 105}, "ground_state": {"method": "r²SCAN", "program": "dft", "energy_above_hull_meV_per_atom": 0, "magnetic_order": "antiferromagnetic"}, "notes_on_the_results": {"notes": ["With 2% less and more volume (steps of 0.02 in ln V), and the shape and atoms relaxed, in the same magnetic order, the pressure changes by +2.21 and −2.01 GPa, which is a bulk modulus of 105 GPa. Each 1% of volume changes a by 0.36% and c by 0.28%.", "The integral of the spin density's size, which is 0.92 μB per atom, changes by −1.64% when squeezed and by +1.64% when stretched, so d ln m/d ln V is 0.82."]}, "run_times": {"this_property": ["r²SCAN relaxation in a fixed cell, 5 runs (8 atoms, 676 k-points, spin-polarised): from 13 s to 26 s (both of those: 3 steps) on 16 vCPUs, summing to 91 s."]}}